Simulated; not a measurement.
{"formula": "NiAu3", "space_group": "I4/mmm", "property": "relaxed structure and formation energy", "method": {"name": "r²SCAN", "program": "our DFT code", "known_error": "On magnetic metals in our tests, it missed measured formation enthalpies by 0.08 eV per atom and volumes by 2% on average. Its competing phases and elements may have used any of our builds. Put on one zero, their energies agreed within 0.13 meV per atom in nine of ten, but about one magnetic run in fifty ended in another state."}, "notes": ["A learned potential took the relaxation's first steps, and DFT finished it. No distortion of lower symmetry was looked for, except any that an order of spins or orbitals brings, so the crystal may be unstable against one.", "The values with spin–orbit coupling rest on a further run, with no atom moved and the spins started along c. All the others leave it out. In our tests on six compounds, our DFT code and VASP differed by 0.01 eV per atom on average in the coupling's effect on the formation energy.", "The hull is built from a list of measured and predicted phases of these elements, in the same method. Most of those were relaxed by a learned potential and then loosely by DFT, which in a few left the potential's cell as it was.", "In our tests the cohesive energies of 22 transition metals missed by 0.4 eV per atom on average, and a compound carries its elements' errors in proportion.", "The states at the Fermi level are averaged over about 0.1 eV.", "A label such as Au1 counts that element's sites, in the structure's order.", "The formation energy is relative to ferromagnetic fcc Ni and fcc Au."], "caution": "Some of these results are doubtful; see the notes after them.", "structure": {"cell": {"a": 4.009, "c": 7.885}, "sites": [["Ni", "2a", 0, 0, 0], ["Au", "2b", 0, 0, 0.5], ["Au", "4d", 0, 0.5, 0.25]], "relaxed_in": "r²SCAN", "before_relaxation": {"source": "a calculated one from the Open Quantum Materials Database", "space_group": "I4/mmm", "cell": {"a": 4.03, "c": 8.031}, "sites": [["Ni", "2a", 0, 0, 0], ["Au", "2b", 0, 0, 0.5], ["Au", "4d", 0, 0.5, 0.25]]}}, "values": {"formation_energy_eV_per_atom": 0.099, "energy_above_hull_meV_per_atom": 99, "cohesive_energy_eV_per_atom": 3.63, "band_gap_eV": 0.0, "states_at_fermi_level_per_eV_per_atom": 0.59, "unenhanced_sommerfeld_coefficient_mJ_per_K2_per_mol_of_atoms": 1.4, "density_g_per_cm3": 17.03, "volume_Å3_per_atom": 15.84, "magnetic_order": "antiferromagnetic", "kind_of_order_is_decided_in_this_method": true, "net_moment_μB_per_formula_unit": 0.0, "formation_energy_with_spin_orbit_eV_per_atom": 0.08, "band_gap_with_spin_orbit_eV": 0.0, "states_at_fermi_level_with_spin_orbit_per_eV_per_atom": 0.59, "dimensions_of_bonding": 3, "is_polar": false, "nearest_neighbours_Å": {"Au–Au": 2.81, "Ni–Au": 2.81}, "neighbours": {"Ni": "12 Au (8 at 2.81 and 4 at 2.83 Å) [cuboctahedron]", "Au1": "8 Au at 2.81 Å and 4 Ni at 2.83 Å [cuboctahedron]", "Au2": "4 Ni at 2.81 Å and 8 Au (4 at 2.81 and 4 at 2.83 Å) [cuboctahedron]"}, "lowest_mixture_of_other_formulas": [{"formula": "Au", "share_of_atoms": 0.75}, {"formula": "Ni", "share_of_atoms": 0.25}], "energy_above_that_mixture_meV_per_atom": 99}, "notes_on_the_results": {"notes": ["Another structure of this formula, one from Alexandria in space group P4/mmm, lies 45 meV per atom below the crystal. That structure has a formation energy of 0.054 eV per atom and 15.7 Å³ per atom, and is listed with 4 atoms in its primitive cell. On its own mesh of k-points, that structure's gap is zero in r²SCAN.", "The relaxed crystal is itself among the listed phases, one built by analogy with a form of PdAu₃.", "Only some starts reach its moments, and DFT often gives such a metal moments that the real one lacks, so this one's may not be real."]}, "run_times": {"relaxation_and_ground_state": ["The learned potential PET-OMat, first guess at the structure, which DFT may not use (4 atoms): 11 s on 4 vCPUs (Intel Xeon).", "Our DFT code, r²SCAN single point, 7 runs: from 4 s (4 atoms, 128 k-points, spin-polarised) to 19 s (8 atoms, 300 k-points, spin-polarised, light settings) on 4 vCPUs (Intel Xeon), summing to 78 s.", "Our DFT code, r²SCAN single point, 2 runs (8 atoms, spin-polarised): 9 s (300 k-points, light settings) and 42 s (1,728 k-points) on 16 vCPUs (Intel Xeon).", "Our DFT code, r²SCAN relaxation, 2 runs (4 atoms, 600 k-points): 9 s (8 steps) and 11 s (6 steps) on 4 vCPUs (Intel Xeon).", "Our DFT code, r²SCAN relaxation, 2 runs (6 steps): 9 s (4 atoms, 3,456 k-points) and 71 s (8 atoms, 1,728 k-points, spin-polarised) on 16 vCPUs (Intel Xeon).", "Our DFT code, r²SCAN single point (4 atoms, 600 k-points, spin-polarised, light settings): 12 s on 4 vCPUs (Intel Xeon).", "Our DFT code, r²SCAN single point with band energies (8 atoms, 1,728 k-points, bands at 256 k-points, spin-polarised): 45 s on 16 vCPUs (Intel Xeon).", "Our DFT code, r²SCAN single point with density of states (8 atoms, 180 k-points, 1,440-point k-mesh for the density of states, spin-polarised): 17 s on 16 vCPUs (Intel Xeon).", "Our DFT code, r²SCAN+SOC single point with density of states (8 atoms, 180 k-points, 1,440-point k-mesh for the density of states): 86 s on 16 vCPUs (Intel Xeon).", "Together these used 82 vCPU-minutes."]}}